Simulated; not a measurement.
{"formula": "Mg17AgZn11", "space_group": "Cm", "property": "relaxed structure and formation energy", "method": {"name": "r²SCAN", "program": "dft", "known_error": "On alloys and other crystals with few anions or none in our tests, it missed measured formation enthalpies by 0.05 eV per atom and volumes by 1.5% on average. Its competing phases and elements may have used any of our builds. Put on one zero, their energies agreed within 0.13 meV per atom in nine of ten, but about one magnetic run in fifty ended in another state."}, "notes": ["A learned potential took the relaxation's first steps, and DFT finished it. No distortion of lower symmetry was looked for, except any that an order of spins or orbitals brings, so the crystal may be unstable against one.", "The hull is built from a list of measured and predicted phases of these elements, in the same method. Most of those were relaxed by a learned potential and then loosely by DFT, which in a few left the potential's cell as it was.", "In our tests the cohesive energies of 22 transition metals missed by 0.4 eV per atom on average, and a compound carries its elements' errors in proportion.", "The states at the Fermi level are averaged over about 0.1 eV.", "A label such as Mg1 counts that element's sites, in the structure's order.", "The formation energy is relative to hcp Mg, fcc Ag and hcp Zn.", "Our list of phases has no other structure of this formula, so none was compared."], "values": {"formation_energy_eV_per_atom": -0.079, "energy_above_hull_meV_per_atom": 34, "cohesive_energy_eV_per_atom": 1.74, "band_gap_eV": 0.0, "states_at_fermi_level_per_eV_per_atom": 0.31, "unenhanced_sommerfeld_coefficient_mJ_per_K2_per_mol_of_atoms": 0.74, "density_g_per_cm3": 3.89, "volume_Å3_per_atom": 18.25, "magnetic_order": "none", "dimensions_of_bonding": 3, "is_polar": true, "nearest_neighbours_Å": {"Zn–Zn": 2.57, "Ag–Zn": 2.65, "Mg–Ag": 2.8, "Mg–Zn": 2.8, "Mg–Mg": 2.95}, "neighbours": {"Mg1": "4 Mg (3 at 3.02 and 1 at 3.04 Å), 11 Zn at 3.08 to 3.12 Å and 1 Ag at 3.11 Å", "Mg2": "7 Mg (4 at 2.96 to 3.02 and 3 at 3.42 to 3.45 Å), 6 Zn (2 at 2.97 and 4 at 2.98 Å) and 1 Ag at 3.49 Å", "Mg3 and Mg11": "5 Zn at 2.80 to 3.08 Å and 8 Mg at 2.96 to 3.44 Å", "Mg4": "7 Mg (4 at 2.95 to 3.04 and 3 at 3.44 Å) and 9 Zn at 2.97 to 3.43 Å", "Mg5 and Mg10": "1 Ag at 2.80 to 2.88 Å, 4 Zn at 2.82 to 3.10 Å and 8 Mg at 2.95 to 3.43 Å", "Mg6 and Mg8": "5 Zn at 2.80 to 3.09 Å and 8 Mg (7 at 2.96 to 3.07 and 1 at 3.44 to 3.45 Å)", "Mg7": "4 Zn (1 at 2.82, 2 at 2.89 and 1 at 3.12 Å), 8 Mg (7 at 2.97 to 3.06 and 1 at 3.45 Å) and 1 Ag at 3.06 Å", "Mg9": "7 Mg (4 at 2.96 to 3.02 and 3 at 3.43 to 3.45 Å), 8 Zn (5 at 2.98 to 3.00 and 3 at 3.50 to 3.51 Å) and 1 Ag at 2.98 Å", "Ag": "3 Zn (1 at 2.65 and 2 at 2.73 Å) and 9 Mg (8 at 2.80 to 3.11 and 1 at 3.49 Å) [distorted icosahedron]", "Zn1": "2 Zn at 2.64 Å, 1 Ag at 2.65 Å and 9 Mg at 2.80 to 3.35 Å [distorted icosahedron]", "Zn2, Zn4 and Zn6": "3 Zn at 2.57 to 2.68 Å and 9 Mg (8 at 2.80 to 3.09 and 1 at 3.50 to 3.51 Å) [distorted icosahedron]", "Zn3": "2 Zn at 2.57 and 2.71 Å, 1 Ag at 2.73 Å and 8 Mg at 2.81 to 3.09 Å", "Zn5": "3 Zn (1 at 2.58, 1 at 2.64 and 1 at 2.68 Å) and 9 Mg at 2.80 to 3.43 Å [distorted icosahedron]"}, "lowest_mixture_of_other_formulas": [{"formula": "MgZn2", "space_group": "P6_3/mmc", "share_of_atoms": 0.569, "formation_energy_eV_per_atom": -0.165, "structure_is_from": "the Materials Project"}, {"formula": "Mg", "share_of_atoms": 0.269}, {"formula": "Mg26Ag7", "space_group": "Fm-3", "share_of_atoms": 0.163, "formation_energy_eV_per_atom": -0.117, "structure_is_from": "the Materials Project"}], "energy_above_that_mixture_meV_per_atom": 34}, "structure": {"cell": {"a": 10.198, "b": 14.44, "c": 8.838, "beta": 125.59}, "sites": [["Mg", "2a", 0, 0, 0], ["Mg", "2a", -0.0032, 0, 0.6556], ["Mg", "2a", 0.3145, 0, 0.7128], ["Mg", "2a", 0.3462, 0, 0.3465], ["Mg", "2a", 0.6001, 0, 0.2832], ["Mg", "4b", 0.0149, 0.3009, 0.3152], ["Mg", "4b", 0.0391, 0.3567, 0.9983], ["Mg", "4b", 0.1975, 0.1986, 0.6837], ["Mg", "4b", 0.3274, 0.3296, 0.9981], ["Mg", "4b", 0.3415, 0.3423, 0.3949], ["Mg", "4b", 0.4412, 0.1595, 0.6], ["Ag", "2a", 0.8105, 0, 0.1762], ["Zn", "2a", 0.6282, 0, 0.8078], ["Zn", "4b", -0.0054, 0.1823, 0.8126], ["Zn", "4b", 0.0967, 0.0938, 0.3657], ["Zn", "4b", 0.1818, 0.1822, 0.1835], ["Zn", "4b", 0.2252, 0.4073, 0.6324], ["Zn", "4b", 0.2741, 0.0895, 0.9993]], "relaxed_in": "r²SCAN", "before_relaxation": {"source": "a calculated one from the Alexandria database", "space_group": "Cm", "cell": {"a": 10.237, "b": 14.171, "c": 9.115, "beta": 124.16}, "sites": [["Mg", "2a", 0, 0, 0], ["Mg", "2a", 0.0066, 0, 0.6715], ["Mg", "2a", 0.3128, 0, 0.6989], ["Mg", "2a", 0.3359, 0, 0.326], ["Mg", "2a", 0.6095, 0, 0.2927], ["Mg", "4b", 0.0208, 0.3011, 0.3161], ["Mg", "4b", 0.0422, 0.3634, 0.9963], ["Mg", "4b", 0.2001, 0.1985, 0.679], ["Mg", "4b", 0.3295, 0.3222, 0.9978], ["Mg", "4b", 0.3472, 0.3451, 0.3927], ["Mg", "4b", 0.4459, 0.1579, 0.5968], ["Ag", "2a", 0.8133, 0, 0.1661], ["Zn", "2a", 0.6379, 0, 0.8106], ["Zn", "4b", 0.002, 0.1855, 0.8178], ["Zn", "4b", 0.1008, 0.0957, 0.3619], ["Zn", "4b", 0.1837, 0.1865, 0.1784], ["Zn", "4b", 0.2333, 0.4041, 0.633], ["Zn", "4b", 0.2772, 0.093, 0.9975]]}}, "notes_on_the_results": {"notes": ["No lower state came from starting with parallel spins."]}, "run_times": {"relaxation_and_ground_state": ["The learned potential PET-MAD, first guess at the structure, which DFT may not use (29 atoms): 12 s on 4 vCPUs (Intel Xeon).", "r²SCAN single point, 5 runs (29 atoms): from 16 s (3×3×3 k-mesh, spin-polarised) to 50 s (180 k-points) on 16 vCPUs (Intel Xeon), summing to 2.5 min.", "r²SCAN relaxation, 2 runs (29 atoms, 5 steps): 70 s (72 k-points) and 92 s (180 k-points) on 16 vCPUs (Intel Xeon).", "r²SCAN single point with band energies (29 atoms, 90 k-points, bands at 156 k-points): 2.6 min on 16 vCPUs (Intel Xeon).", "Together these used 2.1 vCPU-hours."]}}